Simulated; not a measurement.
{"formula": "InSbSe", "space_group": "Cm", "property": "Mössbauer parameters", "of": {"nucleus": "121Sb"}, "method": {"name": "r²SCAN+rVV10", "program": "dft", "known_error": "In our tests its isomer shifts missed 16 measured ones by 0.5 mm/s on average, and its quadrupole couplings missed 83 measured ones of various elements, three of them Sb's, by 10% in the median."}, "notes": ["The parameters are for atoms at rest. Velocities are for the γ ray of 37.13 keV. The coupling is eQVzz, for the ground level's tabulated quadrupole moment Q of −543 mb (Stone, IAEA, INDC(NDS)-0833, 2021). A site's number counts its element's sites in the structure's order.", "The isomer shift is against InSb, from the density at the nucleus by a straight line that is fitted to the measured shifts of 16 sites. In our tests that line put InSb itself at +0.47 mm/s, and not at zero. How well it ranks similar crystals hasn't been tested.", "Spin–orbit coupling is left out, which can move the gradients at and beside In and Sb. In our tests it moved some heavy elements' by next to nothing, and Bi's in Bi₂Se₃ by over half.", "The remaining notes are on the crystal's structure and ground state.", "Without spin–orbit coupling, a narrow gap in r²SCAN+rVV10 of a compound of Sb, Te, Hg or Tl can be too wide as well as too narrow."], "structure": {"cell": {"a": 12.872, "b": 4.129, "c": 7.381, "beta": 115.65}, "sites": [["In", "2a", 0, 0, 0], ["In", "2a", 0.2273, 0, 0.6477], ["Sb", "2a", 0.2315, 0, 0.0343], ["Sb", "2a", 0.8854, 0, 0.2563], ["Se", "2a", 0.4497, 0, 0.7414], ["Se", "2a", 0.6363, 0, 0.4209]], "relaxed_in": "r²SCAN+rVV10", "starting_structure": "a calculated one from the Alexandria database"}, "values": {"sites": {"Sb1": {"isomer_shift_mm_per_s": -0.32, "quadrupole_coupling_mm_per_s": 5.43, "Vzz_1e21_V_per_m2": -12.4, "asymmetry": 0.33, "Vzz_axis": "at 32° to its shortest bond (to In)"}, "Sb2": {"isomer_shift_mm_per_s": -3.5, "quadrupole_coupling_mm_per_s": 8.46, "Vzz_1e21_V_per_m2": -19.3, "asymmetry": 0.25, "Vzz_axis": "along c"}}, "mean_isomer_shift_mm_per_s": -1.91}, "ground_state": {"method": "r²SCAN+rVV10", "program": "dft", "energy_above_hull_meV_per_atom": 31, "magnetic_order": "none"}, "notes_on_the_results": {"notes": ["By Löwdin's projections, Sb1's valence shell holds 1.56 s and 3.32 p electrons, of which the p orbital along the axis of Vzz holds 1.20 electrons, and the two across it 1.06 each on average; Sb2's valence shell holds 1.78 s and 3.04 p electrons, of which the p orbital along the axis of Vzz holds 1.19 electrons, and the two across it 0.93 each on average. These counts move charge from anions to cations, so they compare only between sites with like neighbours, and to about 0.03 electron. In our tests such counts followed large changes of a gradient, but not always those of about 10%. In a few test crystals an s electron was worth about −19 mm/s of shift, and a p electron +1."]}, "run_times": {"this_property": ["r²SCAN+rVV10 single point with electric field gradients (6 atoms, 200 k-points): 25 s on 4 vCPUs (AMD EPYC).", "r²SCAN+rVV10 single point (6 atoms, 200 k-points): 31 s on 4 vCPUs (AMD EPYC).", "Together these used 3.7 vCPU-minutes."]}}